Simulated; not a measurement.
{"formula": "U2Ti", "space_group": "P6/mmm", "property": "phonon-limited electrical resistivity", "method": {"name": "Harmonic phonons and their coupling to the electrons by linear response in PBEsol, with spin–orbit coupling, and then the Boltzmann equation, whose result our own script scales to the converged plasma energy", "program": "dft", "known_error": "In our tests on 16 heavy metals it gave 0.6 to 1.3 times the measured resistivities, and typically 0.85 times, but no crystal in those tests has f electrons among its bands. None of those had U or a heavier element."}, "notes": ["The mesh of phonons stands for a supercell 17 Å wide. The electrons' smearing of 0.4 eV, with which the phonons were calculated, can hide a weak charge-density wave. For the sums over the Fermi surface, the phonons and their coupling were interpolated onto a much denser mesh.", "The resistivity that is given without an axis is the inverse of the conductivity's mean over directions, the mean free path is a mean too, and the plasma energy a root mean square.", "In our tests on 19 superconductors, which were without spin–orbit coupling, λ in PBEsol missed the value inferred from experiment by a factor of 1.4 on average.", "It's in PBEsol since we don't run r²SCAN's linear response with spin–orbit coupling.", "The remaining notes are on the crystal's structure and ground state.", "DFT can miss strong correlation in the 5f bands of uranium, so the real states at the Fermi level may be quite different."], "caution": "Some of these results are doubtful; see the notes after them.", "values": {"resistivity_300K_microohm_cm": 66, "resistivity_by_axis_300K_microohm_cm": {"a": 69, "c": 61}, "resistivity_rise_300K_percent_per_K": 0.35, "resistivity_77K_microohm_cm": 13, "resistivity_of_8nm_wire_along_best_of_three_axes_300K_microohm_cm": 68, "current_weighted_mean_free_path_300K_nm": 2.0, "drude_lifetime_300K_fs": 6.7, "electronic_thermal_conductivity_by_wiedemann_franz_300K_W_per_m_K": 11, "plasma_energy_eV": 3.3, "plasma_energy_by_axis_eV": {"a": 2.9, "c": 4.1}, "root_mean_square_fermi_speed_1e6_m_per_s": 0.22, "states_of_both_spins_at_fermi_level_per_eV_per_atom": 1.58, "electron_phonon_coupling_lambda": 0.58, "transport_electron_phonon_coupling": 0.69, "phonon_energy_below_which_half_of_the_transport_coupling_lies_meV": 8.7, "phonon_energy_below_which_half_of_the_resistivity_at_77K_lies_meV": 7.1}, "structure": {"cell": {"a": 4.749, "c": 2.784}, "sites": [["U", "2c", "1/3", "2/3", 0], ["Ti", "1b", 0, 0, 0.5]], "relaxed_in": "r²SCAN", "starting_structure": "a measured one from the Crystallography Open Database"}, "ground_state": {"method": "r²SCAN", "program": "dft", "energy_above_hull_meV_per_atom": 0, "magnetic_order": "none"}, "notes_on_the_results": {"notes": ["A separate calculation in r²SCAN, without spin–orbit coupling, found an imaginary harmonic phonon, of 7.4i meV. So the crystal may distort, or its softest phonons may depend much on the method or the meshes, and these values may be well off.", "The values aren't for the structure given, but for the one to which it relaxes again in PBEsol without spin–orbit coupling, where its volume is 3.2% smaller.", "The density of states is averaged over much less than 0.1 eV, and a mean over that range differs from it.", "In μΩ cm, the resistivity is 1207 times the transport coupling, λ_tr, over the square of the plasma energy in eV, times 0.98 for how fully 300 K excites the phonons, and times 0.90 for the rest: the current favours the states that scatter least, and the bands change within kT of the Fermi level. The rise with temperature and the value at 77 K are by Ziman's formula, which at 77 K lay 10 to 80% above the full Boltzmann equation in our tests.", "The mean free path is so short that a real crystal's resistivity would begin to saturate, below the value given. The wire is a square one along c, the best of three directions at right angles, whose walls scatter every electron diffusely. Wires in other directions may differ: in our two tests on cubic metals, they gave up to 7% more in NiAl, and about twice as much in ReO₃.", "The mean free path isn't scaled to the converged plasma energy, and its convergence with the mesh for the Fermi surface wasn't checked. With an eighth of the points on the mesh for the Fermi surface, the resistivity comes out within 1%, and the wire's differs by 2%. The full mesh's density of states is within 3% of the converged one. There were 2 runs, in which the phonons' mesh, the k-points and the Fermi surface's mesh stood for supercells of the following widths. At 14, 41 and 110 Å, the softest phonons depended much on their interpolation, and λ was 0.56. The run at 17, 33 and 116 Å gave this result.", "Spin fluctuations are left out, and if they are strong here they would add to the resistivity. PBEsol treats the f electrons of U as ordinary band electrons, which is wrong where they are nearly localised. Their repulsion, which is left out, makes them heavier and scatters the carriers, so the real resistivity may be several times higher.", "The remaining notes are on the crystal's structure and ground state.", "Its volume ends 5% smaller than in the measured structure from which it began, which is beyond the usual error."]}, "run_times": {"this_property": ["PBEsol single point (3 atoms, 200 k-points): 3 s on 4 vCPUs (Intel Xeon).", "PBEsol relaxation, 2 runs (3 atoms): 10 s (832 k-points, 6 steps) and 36 s (4,704 k-points, 4 steps) on 4 vCPUs.", "PBEsol+SOC DFPT electron–phonon coupling with its ground state, Boltzmann resistivity and Eliashberg equations, 2 runs (3 atoms): 24 min (768 k-points, 96-point q-mesh, 32,928-point fine k- and q-mesh) and 30 min (1,215 k-points, 45-point q-mesh, 23,040-point fine k- and q-mesh) on 60 vCPUs (AMD EPYC).", "Together these used 54 vCPU-hours."]}}